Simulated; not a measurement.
{"formula": "CsAgB2Br8", "space_group": "P-3", "property": "Bader charges", "method": {"name": "r²SCAN+rVV10, with Bader's analysis of the density", "program": "our DFT code", "known_error": "In our tests on over 100 crystals, our DFT code's and VASP's mean charges of an element differed by 0.01 e in the median, and by about 0.3 e at most, in perchlorates, where our DFT code's match a calculation with all the electrons."}, "notes": ["A Bader charge is not an oxidation state: in a salt it's usually smaller, and in an alloy it also counts how the atoms share the space.", "Our own script averages the atoms' charges, and gives any maximum of the density on a bond between two like atoms of a non-metal or metalloid to those atoms.", "The remaining notes are on the crystal's structure and ground state.", "r²SCAN+rVV10 puts Cu's and Ag's filled d levels too high, so such a compound's gap is typically 1 to 2 eV too narrow, and can close."], "values": {"mean_charges_e": {"Cs": 0.85, "Ag": 0.55, "B": 1.49, "Br": -0.55}, "mean_basin_volumes_Å3": {"Cs": 36.2, "Ag": 20.6, "B": 4.6, "Br": 33.6}}, "structure": {"cell": {"a": 6.418, "c": 9.384}, "sites": [["Cs", "1a", 0, 0, 0], ["Ag", "1b", 0, 0, 0.5], ["B", "2d", "1/3", "2/3", 0.2497], ["Br", "2d", "1/3", "2/3", 0.0348], ["Br", "6g", 0.0255, 0.375, 0.3193]], "relaxed_in": "r²SCAN+rVV10", "starting_structure": "a calculated one from the Alexandria database"}, "ground_state": {"method": "r²SCAN+rVV10", "program": "our DFT code", "energy_above_hull_meV_per_atom": 10, "magnetic_order": "none"}, "run_times": {"this_property": ["Our DFT code, r²SCAN+rVV10 single point with Bader charges (12 atoms, 150 k-points): 5 s on 16 vCPUs (AMD EPYC)."]}}